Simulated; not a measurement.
{"formula": "Cd2FeSbO6", "space_group": "R3", "property": "Bader charges", "method": {"name": "r²SCAN+U (U = 2.5 eV on Fe), with Bader's analysis of the density", "program": "our DFT code", "known_error": "In our tests on over 100 crystals, our DFT code's and VASP's mean charges of an element differed by 0.01 e in the median, and by about 0.3 e at most, in perchlorates, where our DFT code's match a calculation with all the electrons."}, "notes": ["A Bader charge is not an oxidation state: in a salt it's usually smaller, and in an alloy it also counts how the atoms share the space.", "Our own script averages the atoms' charges, and gives any maximum of the density on a bond between two like atoms of a non-metal or metalloid to those atoms.", "The values leave out spin–orbit coupling.", "The remaining notes are on the crystal's structure and ground state.", "In our tests on oxides, the gap in r²SCAN with a U missed measured ones by 0.5 eV on average, and was about as often too wide as too narrow.", "r²SCAN+U can choose the wrong magnetic order, or give one to a crystal that really has none."], "structure": {"cell": {"a": 5.355, "c": 14.949}, "sites": [["Cd", "3a", 0, 0, 0], ["Cd", "3a", 0, 0, 0.2687], ["Fe", "3a", 0, 0, 0.4789], ["Sb", "3a", 0, 0, 0.7892], ["O", "9b", 0.0103, 0.623, 0.0563], ["O", "9b", 0.0544, 0.3557, 0.5394]], "relaxed_in": "r²SCAN+U (U = 2.5 eV on Fe)", "starting_structure": "a calculated one, made by putting other elements into a structure from the Materials Project or the Crystallography Open Database and relaxing it with the learned potential PET-OMat"}, "values": {"mean_charges_e": {"Cd": 1.34, "Fe": 1.93, "Sb": 3.02, "O": -1.27}, "mean_basin_volumes_Å3": {"Cd": 14.4, "Fe": 7.9, "Sb": 9.2, "O": 13.0}}, "ground_state": {"method": "r²SCAN+U", "program": "our DFT code", "energy_above_hull_meV_per_atom": 0, "magnetic_order": "antiferromagnetic"}, "run_times": {"this_property": ["Our DFT code, r²SCAN+U single point with Bader charges (20 atoms, 200 k-points, spin-polarised): 2.2 min on 16 vCPUs (Intel Xeon)."]}}